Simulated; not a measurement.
{"series": "A molecule breaks one of a surface atom's bonds (the etchant: HF; the surface: α-cristobalite SiO₂(101) with 4.9 single silanols per nm²; the site: 1; the bond: to *O (a back bond); the atom's end groups: F; the atom's bonds to the solid: 3; the atom's replaced neighbours: 1 NH)", "what_changes": "the proton's relay", "about": "These values are gathered from the members' own records, and the series may have further members that aren't given here. A pair of members is compared in the methods that have both. The methods disagree on it if two put it in opposite orders, each by more than any stated margin, and it's otherwise too close to tell if one is within that margin. Signs are counted likewise. A percentage is null where the mean size is within the margin. Agreement between methods doesn't show that they're right.", "quantities": [{"quantity": "the barrier from the lowest earlier minimum on the surface to the saddle, in eV", "methods_and_checks": ["Plane-wave PAW DFT on slabs in VASP 6.6.1, with no zero-point terms. A learned potential proposed the structures, r²SCAN+rVV10 converged them, and any other method is a single point on those. Where 17 saddles from the same search were set against experiments, mostly for small molecules on silicon and metals, r²SCAN+rVV10's energy from the gas was off by 0.38 eV on average (70% of their mean size), and too low in 16. Against seven measured activation energies of eliminations from silanes, halodisilanes and germanes in the gas, r²SCAN+rVV10 with zero-point terms was off by 0.18 eV on average (8%), and missed our mark on the changes between like reactions (0.28 eV off, or about 100% of their mean size). On those molecules ωB97M-V (7%) and CCSD(T) (5%) met our marks. The highest step of one atom's removal didn't predict the measured activation energies of eight whole etches of Si and SiO₂, and missed our mark. Three of those, all by halogens or their atoms, had a stage for which no path to a stable product was found, and the other five were off by 0.8 eV on average (about 80%). These checks, and any counts of repeated searches, are from calculations in our DFT code, another code. The quickest 26 of 28 steps that were searched afresh in both codes had the same sort of outcome, though in one a search found only a part of the path. Their r²SCAN+rVV10 barriers and other energies differed by a mean 0.018 eV (under 2%), and by at most 0.05 eV but for two reaction energies (0.13 and 0.28 eV), whose searches probably found different products. The other 2 weren't compared. RPBE has no dispersion term, so can put a state that dispersion binds, as it does a large adsorbed molecule, far too high. The methods' agreement is therefore also counted without it. A value “on a cluster” is a hybrid's on the slab, corrected to the named method on a cluster that is cut from it, and so isn't independent of that hybrid's."], "members": [{"member": "HF", "note": "Its own record lists a doubt.", "r²SCAN+rVV10": 1.46, "CCSD(T) on a cluster": 1.8, "HSE06-D3(BJ)": 1.66, "rev-vdW-DF2": 1.42, "RPBE": 1.71, "ωB97M-V on a cluster": 1.65}, {"member": "H₂O", "r²SCAN+rVV10": 1.25, "CCSD(T) on a cluster": 1.42, "HSE06-D3(BJ)": 1.38, "rev-vdW-DF2": 1.25, "RPBE": 1.65, "ωB97M-V on a cluster": 1.35}, {"member": "NH₃", "note": "Its own record lists a doubt. Its saddle is very loose, or another motion's. In its adsorbed complex a proton is shared or has passed to a base.", "r²SCAN+rVV10": 1.19, "CCSD(T) on a cluster": 1.11, "HSE06-D3(BJ)": 1.23, "rev-vdW-DF2": 1.28, "RPBE": 1.2, "ωB97M-V on a cluster": 1.13}, {"member": "none", "r²SCAN+rVV10": 1.5, "CCSD(T) on a cluster": 1.68, "HSE06-D3(BJ)": 1.57, "rev-vdW-DF2": 1.45, "RPBE": 1.54, "ωB97M-V on a cluster": 1.57}], "agreement": {"margin": 0.03, "all methods but CCSD(T) on a cluster and RPBE and ωB97M-V on a cluster": {"on_each_member's_sign": {"agree": 4, "disagree": 0}, "on_each_pair's_order": {"agree": 4, "disagree": 1, "too_close_to_tell": 1}}, "all methods": {"on_each_member's_sign": {"agree": 4, "disagree": 0}, "on_each_pair's_order": {"agree": 3, "disagree": 2, "too_close_to_tell": 1}}, "HSE06-D3(BJ) against r²SCAN+rVV10": {"on_each_member's_sign": {"agree": 4, "disagree": 0}, "on_each_pair's_order": {"agree": 5, "disagree": 1}, "mean_difference": 0.11, "mean_absolute_difference_as_percent_of_the_mean_size": 8.1, "mean_absolute_difference_in_changes_between_members_as_percent_of_their_mean_size": 47.4}, "rev-vdW-DF2 against r²SCAN+rVV10": {"on_each_member's_sign": {"agree": 4, "disagree": 0}, "on_each_pair's_order": {"agree": 4, "disagree": 0, "too_close_to_tell": 2}, "mean_difference": 0.0, "mean_absolute_difference_as_percent_of_the_mean_size": 3.3, "mean_absolute_difference_in_changes_between_members_as_percent_of_their_mean_size": 40.4}, "CCSD(T) on a cluster against r²SCAN+rVV10": {"on_each_member's_sign": {"agree": 4, "disagree": 0}, "on_each_pair's_order": {"agree": 5, "disagree": 1}, "mean_difference": 0.153, "mean_absolute_difference_as_percent_of_the_mean_size": 14.3, "mean_absolute_difference_in_changes_between_members_as_percent_of_their_mean_size": 111.4}, "RPBE against r²SCAN+rVV10": {"on_each_member's_sign": {"agree": 4, "disagree": 0}, "on_each_pair's_order": {"agree": 4, "disagree": 2}, "mean_difference": 0.175, "mean_absolute_difference_as_percent_of_the_mean_size": 13.0, "mean_absolute_difference_in_changes_between_members_as_percent_of_their_mean_size": 121.1}, "ωB97M-V on a cluster against r²SCAN+rVV10": {"on_each_member's_sign": {"agree": 4, "disagree": 0}, "on_each_pair's_order": {"agree": 5, "disagree": 1}, "mean_difference": 0.075, "mean_absolute_difference_as_percent_of_the_mean_size": 7.8, "mean_absolute_difference_in_changes_between_members_as_percent_of_their_mean_size": 68.4}}}, {"quantity": "the largest rise on the whole way from the reactants to the products, any desorption included, in eV", "methods_and_checks": ["Plane-wave PAW DFT on slabs in VASP 6.6.1, with no zero-point terms. A learned potential proposed the structures, r²SCAN+rVV10 converged them, and any other method is a single point on those. Where 17 saddles from the same search were set against experiments, mostly for small molecules on silicon and metals, r²SCAN+rVV10's energy from the gas was off by 0.38 eV on average (70% of their mean size), and too low in 16. Against seven measured activation energies of eliminations from silanes, halodisilanes and germanes in the gas, r²SCAN+rVV10 with zero-point terms was off by 0.18 eV on average (8%), and missed our mark on the changes between like reactions (0.28 eV off, or about 100% of their mean size). On those molecules ωB97M-V (7%) and CCSD(T) (5%) met our marks. The highest step of one atom's removal didn't predict the measured activation energies of eight whole etches of Si and SiO₂, and missed our mark. Three of those, all by halogens or their atoms, had a stage for which no path to a stable product was found, and the other five were off by 0.8 eV on average (about 80%). These checks, and any counts of repeated searches, are from calculations in our DFT code, another code. The quickest 26 of 28 steps that were searched afresh in both codes had the same sort of outcome, though in one a search found only a part of the path. Their r²SCAN+rVV10 barriers and other energies differed by a mean 0.018 eV (under 2%), and by at most 0.05 eV but for two reaction energies (0.13 and 0.28 eV), whose searches probably found different products. The other 2 weren't compared. RPBE has no dispersion term, so can put a state that dispersion binds, as it does a large adsorbed molecule, far too high. The methods' agreement is therefore also counted without it. A value “on a cluster” is a hybrid's on the slab, corrected to the named method on a cluster that is cut from it, and so isn't independent of that hybrid's."], "members": [{"member": "HF", "note": "Its own record lists a doubt.", "r²SCAN+rVV10": 1.46, "CCSD(T) on a cluster": 1.8, "HSE06-D3(BJ)": 1.66, "rev-vdW-DF2": 1.42, "RPBE": 1.71, "ωB97M-V on a cluster": 1.65}, {"member": "H₂O", "note": "It includes the relay's own desorption. In r²SCAN+rVV10 its surface after the step lies 0.57 eV above the lowest product found, so a better way to the gas may need up to that much less.", "r²SCAN+rVV10": 1.51, "CCSD(T) on a cluster": 1.44, "HSE06-D3(BJ)": 1.55, "rev-vdW-DF2": 1.51, "RPBE": 1.65, "ωB97M-V on a cluster": 1.46}, {"member": "NH₃", "note": "Its own record lists a doubt. In its adsorbed complex a proton is shared or has passed to a base. It includes the relay's own desorption. In r²SCAN+rVV10 its surface after the step lies 0.55 eV above the lowest product found, so a better way to the gas may need up to that much less.", "r²SCAN+rVV10": 1.74, "CCSD(T) on a cluster": 1.56, "HSE06-D3(BJ)": 1.74, "rev-vdW-DF2": 1.81, "RPBE": 1.38, "ωB97M-V on a cluster": 1.62}, {"member": "none", "r²SCAN+rVV10": 1.5, "CCSD(T) on a cluster": 1.68, "HSE06-D3(BJ)": 1.57, "rev-vdW-DF2": 1.45, "RPBE": 1.54, "ωB97M-V on a cluster": 1.57}], "agreement": {"margin": 0.03, "all methods but CCSD(T) on a cluster and RPBE and ωB97M-V on a cluster": {"on_each_member's_sign": {"agree": 4, "disagree": 0}, "on_each_pair's_order": {"agree": 3, "disagree": 2, "too_close_to_tell": 1}}, "all methods": {"on_each_member's_sign": {"agree": 4, "disagree": 0}, "on_each_pair's_order": {"agree": 0, "disagree": 6}}, "HSE06-D3(BJ) against r²SCAN+rVV10": {"on_each_member's_sign": {"agree": 4, "disagree": 0}, "on_each_pair's_order": {"agree": 3, "disagree": 2, "too_close_to_tell": 1}, "mean_difference": 0.0775, "mean_absolute_difference_as_percent_of_the_mean_size": 5.0, "mean_absolute_difference_in_changes_between_members_as_percent_of_their_mean_size": 74.1}, "rev-vdW-DF2 against r²SCAN+rVV10": {"on_each_member's_sign": {"agree": 4, "disagree": 0}, "on_each_pair's_order": {"agree": 4, "disagree": 0, "too_close_to_tell": 2}, "mean_difference": -0.005, "mean_absolute_difference_as_percent_of_the_mean_size": 2.6, "mean_absolute_difference_in_changes_between_members_as_percent_of_their_mean_size": 47.1}, "CCSD(T) on a cluster against r²SCAN+rVV10": {"on_each_member's_sign": {"agree": 4, "disagree": 0}, "on_each_pair's_order": {"agree": 1, "disagree": 4, "too_close_to_tell": 1}, "mean_difference": 0.0675, "mean_absolute_difference_as_percent_of_the_mean_size": 12.4, "mean_absolute_difference_in_changes_between_members_as_percent_of_their_mean_size": 212.9}, "RPBE against r²SCAN+rVV10": {"on_each_member's_sign": {"agree": 4, "disagree": 0}, "on_each_pair's_order": {"agree": 0, "disagree": 5, "too_close_to_tell": 1}, "mean_difference": 0.0175, "mean_absolute_difference_as_percent_of_the_mean_size": 12.7, "mean_absolute_difference_in_changes_between_members_as_percent_of_their_mean_size": 227.1}, "ωB97M-V on a cluster against r²SCAN+rVV10": {"on_each_member's_sign": {"agree": 4, "disagree": 0}, "on_each_pair's_order": {"agree": 2, "disagree": 2, "too_close_to_tell": 2}, "mean_difference": 0.0225, "mean_absolute_difference_as_percent_of_the_mean_size": 6.9, "mean_absolute_difference_in_changes_between_members_as_percent_of_their_mean_size": 123.5}}}, {"quantity": "the saddle's energy from the gas, in eV", "methods_and_checks": ["Plane-wave PAW DFT on slabs in VASP 6.6.1, with no zero-point terms. A learned potential proposed the structures, r²SCAN+rVV10 converged them, and any other method is a single point on those. Where 17 saddles from the same search were set against experiments, mostly for small molecules on silicon and metals, r²SCAN+rVV10's energy from the gas was off by 0.38 eV on average (70% of their mean size), and too low in 16. Against seven measured activation energies of eliminations from silanes, halodisilanes and germanes in the gas, r²SCAN+rVV10 with zero-point terms was off by 0.18 eV on average (8%), and missed our mark on the changes between like reactions (0.28 eV off, or about 100% of their mean size). On those molecules ωB97M-V (7%) and CCSD(T) (5%) met our marks. The highest step of one atom's removal didn't predict the measured activation energies of eight whole etches of Si and SiO₂, and missed our mark. Three of those, all by halogens or their atoms, had a stage for which no path to a stable product was found, and the other five were off by 0.8 eV on average (about 80%). These checks, and any counts of repeated searches, are from calculations in our DFT code, another code. The quickest 26 of 28 steps that were searched afresh in both codes had the same sort of outcome, though in one a search found only a part of the path. Their r²SCAN+rVV10 barriers and other energies differed by a mean 0.018 eV (under 2%), and by at most 0.05 eV but for two reaction energies (0.13 and 0.28 eV), whose searches probably found different products. The other 2 weren't compared. RPBE has no dispersion term, so can put a state that dispersion binds, as it does a large adsorbed molecule, far too high. The methods' agreement is therefore also counted without it. A value “on a cluster” is a hybrid's on the slab, corrected to the named method on a cluster that is cut from it, and so isn't independent of that hybrid's."], "members": [{"member": "HF", "note": "Its own record lists a doubt.", "r²SCAN+rVV10": 0.12, "CCSD(T) on a cluster": 0.55, "HSE06-D3(BJ)": 0.39, "rev-vdW-DF2": 0.21, "RPBE": 0.97, "ωB97M-V on a cluster": 0.37}, {"member": "H₂O", "r²SCAN+rVV10": -0.11, "CCSD(T) on a cluster": 0.26, "HSE06-D3(BJ)": 0.1, "rev-vdW-DF2": -0.01, "RPBE": 0.89, "ωB97M-V on a cluster": 0.12}, {"member": "NH₃", "note": "Its own record lists a doubt. Its saddle is very loose, or another motion's. In its adsorbed complex a proton is shared or has passed to a base.", "r²SCAN+rVV10": -0.43, "CCSD(T) on a cluster": -0.18, "HSE06-D3(BJ)": -0.24, "rev-vdW-DF2": -0.26, "RPBE": 0.43, "ωB97M-V on a cluster": -0.26}, {"member": "none", "r²SCAN+rVV10": 0.8, "CCSD(T) on a cluster": 1.06, "HSE06-D3(BJ)": 0.94, "rev-vdW-DF2": 0.82, "RPBE": 1.18, "ωB97M-V on a cluster": 0.94}], "agreement": {"margin": 0.03, "all methods but CCSD(T) on a cluster and RPBE and ωB97M-V on a cluster": {"on_each_member's_sign": {"agree": 3, "disagree": 1}, "on_each_pair's_order": {"agree": 6, "disagree": 0}}, "all methods": {"on_each_member's_sign": {"agree": 2, "disagree": 2}, "on_each_pair's_order": {"agree": 6, "disagree": 0}}, "HSE06-D3(BJ) against r²SCAN+rVV10": {"on_each_member's_sign": {"agree": 3, "disagree": 1}, "on_each_pair's_order": {"agree": 6, "disagree": 0}, "mean_difference": 0.202, "mean_absolute_difference_as_percent_of_the_mean_size": 55.5, "mean_absolute_difference_in_changes_between_members_as_percent_of_their_mean_size": 10.5}, "rev-vdW-DF2 against r²SCAN+rVV10": {"on_each_member's_sign": {"agree": 3, "disagree": 0, "too_close_to_tell": 1}, "on_each_pair's_order": {"agree": 6, "disagree": 0}, "mean_difference": 0.095, "mean_absolute_difference_as_percent_of_the_mean_size": 26.0, "mean_absolute_difference_in_changes_between_members_as_percent_of_their_mean_size": 11.7}, "CCSD(T) on a cluster against r²SCAN+rVV10": {"on_each_member's_sign": {"agree": 3, "disagree": 1}, "on_each_pair's_order": {"agree": 6, "disagree": 0}, "mean_difference": 0.328, "mean_absolute_difference_as_percent_of_the_mean_size": 89.7, "mean_absolute_difference_in_changes_between_members_as_percent_of_their_mean_size": 16.6}, "RPBE against r²SCAN+rVV10": {"on_each_member's_sign": {"agree": 2, "disagree": 2}, "on_each_pair's_order": {"agree": 6, "disagree": 0}, "mean_difference": 0.772, "mean_absolute_difference_as_percent_of_the_mean_size": 211.6, "mean_absolute_difference_in_changes_between_members_as_percent_of_their_mean_size": 47.7}, "ωB97M-V on a cluster against r²SCAN+rVV10": {"on_each_member's_sign": {"agree": 3, "disagree": 1}, "on_each_pair's_order": {"agree": 6, "disagree": 0}, "mean_difference": 0.197, "mean_absolute_difference_as_percent_of_the_mean_size": 54.1, "mean_absolute_difference_in_changes_between_members_as_percent_of_their_mean_size": 9.9}}}, {"quantity": "the adsorption energy, in eV", "methods_and_checks": ["Plane-wave PAW DFT on slabs in VASP 6.6.1, with no zero-point terms. A learned potential proposed the structures, r²SCAN+rVV10 converged them, and any other method is a single point on those. Where 17 saddles from the same search were set against experiments, mostly for small molecules on silicon and metals, r²SCAN+rVV10's energy from the gas was off by 0.38 eV on average (70% of their mean size), and too low in 16. Against seven measured activation energies of eliminations from silanes, halodisilanes and germanes in the gas, r²SCAN+rVV10 with zero-point terms was off by 0.18 eV on average (8%), and missed our mark on the changes between like reactions (0.28 eV off, or about 100% of their mean size). On those molecules ωB97M-V (7%) and CCSD(T) (5%) met our marks. The highest step of one atom's removal didn't predict the measured activation energies of eight whole etches of Si and SiO₂, and missed our mark. Three of those, all by halogens or their atoms, had a stage for which no path to a stable product was found, and the other five were off by 0.8 eV on average (about 80%). These checks, and any counts of repeated searches, are from calculations in our DFT code, another code. The quickest 26 of 28 steps that were searched afresh in both codes had the same sort of outcome, though in one a search found only a part of the path. Their r²SCAN+rVV10 barriers and other energies differed by a mean 0.018 eV (under 2%), and by at most 0.05 eV but for two reaction energies (0.13 and 0.28 eV), whose searches probably found different products. The other 2 weren't compared. RPBE has no dispersion term, so can put a state that dispersion binds, as it does a large adsorbed molecule, far too high. The methods' agreement is therefore also counted without it. A value “on a cluster” is a hybrid's on the slab, corrected to the named method on a cluster that is cut from it, and so isn't independent of that hybrid's."], "members": [{"member": "HF", "note": "Its own record lists a doubt.", "r²SCAN+rVV10": -1.34, "CCSD(T) on a cluster": -1.25, "HSE06-D3(BJ)": -1.27, "rev-vdW-DF2": -1.21, "RPBE": -0.74, "ωB97M-V on a cluster": -1.28}, {"member": "H₂O", "r²SCAN+rVV10": -1.37, "CCSD(T) on a cluster": -1.16, "HSE06-D3(BJ)": -1.28, "rev-vdW-DF2": -1.26, "RPBE": -0.77, "ωB97M-V on a cluster": -1.23}, {"member": "NH₃", "note": "Its own record lists a doubt. In its adsorbed complex a proton is shared or has passed to a base.", "r²SCAN+rVV10": -1.62, "CCSD(T) on a cluster": -1.29, "HSE06-D3(BJ)": -1.47, "rev-vdW-DF2": -1.54, "RPBE": -0.77, "ωB97M-V on a cluster": -1.39}, {"member": "none", "r²SCAN+rVV10": -0.69, "CCSD(T) on a cluster": -0.62, "HSE06-D3(BJ)": -0.63, "rev-vdW-DF2": -0.63, "RPBE": -0.37, "ωB97M-V on a cluster": -0.63}], "agreement": {"margin": 0.03, "all methods but CCSD(T) on a cluster and RPBE and ωB97M-V on a cluster": {"on_each_member's_sign": {"agree": 4, "disagree": 0}, "on_each_pair's_order": {"agree": 5, "disagree": 0, "too_close_to_tell": 1}}, "all methods": {"on_each_member's_sign": {"agree": 4, "disagree": 0}, "on_each_pair's_order": {"agree": 3, "disagree": 1, "too_close_to_tell": 2}}, "HSE06-D3(BJ) against r²SCAN+rVV10": {"on_each_member's_sign": {"agree": 4, "disagree": 0}, "on_each_pair's_order": {"agree": 5, "disagree": 0, "too_close_to_tell": 1}, "mean_difference": 0.0925, "mean_absolute_difference_as_percent_of_the_mean_size": 7.4, "mean_absolute_difference_in_changes_between_members_as_percent_of_their_mean_size": 10.3}, "rev-vdW-DF2 against r²SCAN+rVV10": {"on_each_member's_sign": {"agree": 4, "disagree": 0}, "on_each_pair's_order": {"agree": 5, "disagree": 0, "too_close_to_tell": 1}, "mean_difference": 0.095, "mean_absolute_difference_as_percent_of_the_mean_size": 7.6, "mean_absolute_difference_in_changes_between_members_as_percent_of_their_mean_size": 8.5}, "CCSD(T) on a cluster against r²SCAN+rVV10": {"on_each_member's_sign": {"agree": 4, "disagree": 0}, "on_each_pair's_order": {"agree": 5, "disagree": 0, "too_close_to_tell": 1}, "mean_difference": 0.175, "mean_absolute_difference_as_percent_of_the_mean_size": 13.9, "mean_absolute_difference_in_changes_between_members_as_percent_of_their_mean_size": 31.9}, "RPBE against r²SCAN+rVV10": {"on_each_member's_sign": {"agree": 4, "disagree": 0}, "on_each_pair's_order": {"agree": 3, "disagree": 0, "too_close_to_tell": 3}, "mean_difference": 0.593, "mean_absolute_difference_as_percent_of_the_mean_size": 47.2, "mean_absolute_difference_in_changes_between_members_as_percent_of_their_mean_size": 56.4}, "ωB97M-V on a cluster against r²SCAN+rVV10": {"on_each_member's_sign": {"agree": 4, "disagree": 0}, "on_each_pair's_order": {"agree": 5, "disagree": 0, "too_close_to_tell": 1}, "mean_difference": 0.123, "mean_absolute_difference_as_percent_of_the_mean_size": 9.8, "mean_absolute_difference_in_changes_between_members_as_percent_of_their_mean_size": 20.9}}}, {"quantity": "the reaction energy, in eV", "methods_and_checks": ["Plane-wave PAW DFT on slabs in VASP 6.6.1, with no zero-point terms. A learned potential proposed the structures, r²SCAN+rVV10 converged them, and any other method is a single point on those. Where 17 saddles from the same search were set against experiments, mostly for small molecules on silicon and metals, r²SCAN+rVV10's energy from the gas was off by 0.38 eV on average (70% of their mean size), and too low in 16. Against seven measured activation energies of eliminations from silanes, halodisilanes and germanes in the gas, r²SCAN+rVV10 with zero-point terms was off by 0.18 eV on average (8%), and missed our mark on the changes between like reactions (0.28 eV off, or about 100% of their mean size). On those molecules ωB97M-V (7%) and CCSD(T) (5%) met our marks. The highest step of one atom's removal didn't predict the measured activation energies of eight whole etches of Si and SiO₂, and missed our mark. Three of those, all by halogens or their atoms, had a stage for which no path to a stable product was found, and the other five were off by 0.8 eV on average (about 80%). These checks, and any counts of repeated searches, are from calculations in our DFT code, another code. The quickest 26 of 28 steps that were searched afresh in both codes had the same sort of outcome, though in one a search found only a part of the path. Their r²SCAN+rVV10 barriers and other energies differed by a mean 0.018 eV (under 2%), and by at most 0.05 eV but for two reaction energies (0.13 and 0.28 eV), whose searches probably found different products. The other 2 weren't compared. RPBE has no dispersion term, so can put a state that dispersion binds, as it does a large adsorbed molecule, far too high. The methods' agreement is therefore also counted without it. A value “on a cluster” is a hybrid's on the slab, corrected to the named method on a cluster that is cut from it, and so isn't independent of that hybrid's. A relay comes back unchanged, so it can't change this energy. Any differences here only show which forms of the surface and the product each case's search found."], "members": [{"member": "HF", "note": "Its own record lists a doubt. It's to the lowest product found, which is at another bond or site than the path. The path's own is +0.11 eV in r²SCAN+rVV10.", "r²SCAN+rVV10": -0.42, "HSE06-D3(BJ)": -0.28, "rev-vdW-DF2": -0.33, "RPBE": -0.05}, {"member": "H₂O", "note": "It's to the lowest product found, which is at another bond or site than the path. The path's own is +0.15 eV in r²SCAN+rVV10.", "r²SCAN+rVV10": -0.42, "HSE06-D3(BJ)": -0.28, "rev-vdW-DF2": -0.33, "RPBE": -0.05}, {"member": "NH₃", "note": "Its own record lists a doubt. In its adsorbed complex a proton is shared or has passed to a base. It's to the lowest product found, which is at another bond or site than the path. The path's own is +0.13 eV in r²SCAN+rVV10.", "r²SCAN+rVV10": -0.42, "HSE06-D3(BJ)": -0.28, "rev-vdW-DF2": -0.33, "RPBE": -0.05}, {"member": "none", "note": "It's to the lowest product found, which is at another bond or site than the path. The path's own is +0.32 eV in r²SCAN+rVV10.", "r²SCAN+rVV10": -0.42, "HSE06-D3(BJ)": -0.28, "rev-vdW-DF2": -0.33, "RPBE": -0.04}], "agreement": {"margin": 0.03, "all methods but RPBE": {"on_each_member's_sign": {"agree": 4, "disagree": 0}, "on_each_pair's_order": {"agree": 0, "disagree": 0, "too_close_to_tell": 6}}, "all methods": {"on_each_member's_sign": {"agree": 4, "disagree": 0}, "on_each_pair's_order": {"agree": 0, "disagree": 0, "too_close_to_tell": 6}}, "HSE06-D3(BJ) against r²SCAN+rVV10": {"on_each_member's_sign": {"agree": 4, "disagree": 0}, "on_each_pair's_order": {"agree": 0, "disagree": 0, "too_close_to_tell": 6}, "mean_difference": 0.14, "mean_absolute_difference_as_percent_of_the_mean_size": 33.3, "mean_absolute_difference_in_changes_between_members_as_percent_of_their_mean_size": null}, "rev-vdW-DF2 against r²SCAN+rVV10": {"on_each_member's_sign": {"agree": 4, "disagree": 0}, "on_each_pair's_order": {"agree": 0, "disagree": 0, "too_close_to_tell": 6}, "mean_difference": 0.09, "mean_absolute_difference_as_percent_of_the_mean_size": 21.4, "mean_absolute_difference_in_changes_between_members_as_percent_of_their_mean_size": null}, "RPBE against r²SCAN+rVV10": {"on_each_member's_sign": {"agree": 4, "disagree": 0}, "on_each_pair's_order": {"agree": 0, "disagree": 0, "too_close_to_tell": 6}, "mean_difference": 0.372, "mean_absolute_difference_as_percent_of_the_mean_size": 88.7, "mean_absolute_difference_in_changes_between_members_as_percent_of_their_mean_size": null}}}]}